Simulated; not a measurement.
{"material": "SrZr₀.₅Ti₀.₅O₃/PbSnO₃ on PbSnO₃(001)", "family": "junctions of perovskite oxides", "design": {"substrate": "PbSnO3", "face": "001", "first": "SrZr0.5Ti0.5O3", "second": "PbSnO3"}, "junction": "SrZr₀.₅Ti₀.₅O₃/PbSnO₃ on PbSnO₃(001)", "structure": "perovskite", "substrate": "PbSnO₃", "face": "(001)", "method": {"program": "dft", "version": "0.2.0 for most permittivities and relaxations of superlattices", "settings": "PAW at 520 eV. Each layer is relaxed in r²SCAN as a strained bulk crystal. Its band edges are those of a dielectric-dependent hybrid, which is PBE0 with its share of exact exchange set once to the inverse of the layer's electronic permittivity in r²SCAN. r²SCAN adds the shifts from a finer k-mesh and from spin–orbit coupling. The potentials at the atoms of an r²SCAN superlattice line up the two layers, whose middles are held while the interfaces relax, and the barriers are the mean of its two interfaces'."}, "check_against_measurements": {"summary": "The barrier for holes was compared with five measured junctions (Schafranek et al., 2011; Treske et al., 2015; Baniecki et al., 2017; Kim et al., 2019; Hoffmann et al., 2026), which are too few for a verdict. Two of the five are photoemission values that their authors think 0.3 and 0.4 eV too small, and two more junctions were left out since laboratories disagree. Its mean error was 0.58 eV in a value, more than the measured values' mean size of 0.34 eV, and 0.43 eV in a change between two junctions, which beats predicting no change (0.73 eV) only through one of the five. Two barriers calculated as 1.1 eV were measured as 0.16 and 0.30 eV, and one calculated as −0.54 eV as 0.15 eV. HSE06, which hadn't been chosen beforehand, did better on the same five, with 0.37 eV in a value and 0.16 eV in a change. The barrier for electrons did worse than predicting no change, with a mean error of 1.2 eV on six junctions, whose values were derived from valence offsets and gaps, or from tunnelling fits that their authors call underestimates (Kim et al., 2017 and 2019; Cho et al., 2021). Alloys and the gaps are unchecked.", "properties": {"barrier for holes": {"bar": "missed, with too few cases, an error in a change of 0.43 eV, against a bar of 0.35 and 0.73 for predicting no change, and an error in a value of 0.58 eV, against a bar of 0.17", "least_change_taken_as_resolved": "0.75 eV"}}, "failed": {"barrier for electrons": "an error in a change of 0.83 eV, against a bar of 0.13 and 0.27 for predicting no change"}}, "warnings": "An alloy is one small ordered cell, the interfaces are undoped, and the atoms don't vibrate. Whether a layer could be grown, or would relax its strain, separate or take another structure, is untested. Each bulk layer keeps a centre of inversion, so a ferroelectric is calculated unpolarised. The superlattice's free planes can polarise. In five junctions with a titanate, barring their moves in the plane changed the r²SCAN line-up by up to 0.05 eV. Relaxed in the DFT code's r²SCAN, eleven alloys' lattice constants lay from 0.1% below to 0.8% above the interpolated ones, so an alloy's strains can be out by that much. Two B cations in equal amounts are in rock-salt order, whose gap may be far from a random alloy's. The layers share an AO plane at one interface and a BO₂ plane at the other, and the barriers are the mean of the two. Those planes leave no charge even where the cations' valences differ, so any electron gas is left out.", "definitions": "The barrier for electrons is the second layer's conduction edge less the first's, and that for holes is the first's valence edge less the second's. Of the four methods, the last is the result, and the only one that the check against measurements speaks of. The substrate only sets the lattice in the plane. Strain is positive under tension, against a lattice that in an alloy is interpolated linearly between calculated ones.", "barriers_from_the_first_layer_into_the_second_eV": {"r²SCAN": {"electrons": -0.34, "holes": -0.495}, "HSE06": {"electrons": -0.601, "holes": -0.642}, "dielectric-dependent hybrid": {"electrons": -0.675, "holes": -0.764}, "that hybrid with spin–orbit coupling": {"electrons": -0.705, "holes": -0.75}}, "calculated_alignment": "straddling (type I)", "layers": [{"material": "SrZr₀.₅Ti₀.₅O₃", "is_an_ordered_model_of_an_alloy": true, "strains_along_the_cell_vectors_in_the_plane_percent": [1.61, 1.61], "principal_strains_in_the_plane_percent": [1.61, 1.61], "strain_along_the_growth_percent": -1.05, "mean_bonds_A": {"Zr–O": 2.098, "Ti–O": 1.979}, "mean_B_O_B_angles_degrees": {"in the plane": 165.8, "across the plane": 160.5}, "electronic_permittivity_r2scan": 4.85, "share_of_exact_exchange": 0.206, "orbitals_of_the_edges_r2scan": {"valence": {"O 2p": 0.998}, "conduction": {"O 2p": 0.027, "Zr 4d": 0.277, "Ti 3d": 0.694}}, "gap_eV": {"r²SCAN": 3.026, "HSE06": 4.121, "dielectric-dependent hybrid": 4.461, "that hybrid with spin–orbit coupling": 4.458}, "structure_before_relaxing_A": {"symbols": ["O", "O", "O", "O", "O", "O", "O", "O", "O", "O", "O", "O", "Zr", "Ti", "Ti", "Zr", "Sr", "Sr", "Sr", "Sr"], "cell": [[5.759, 0.0, 0.0], [0.0, 5.759, 0.0], [0.0, 0.0, 7.93976]], "positions": [[1.295775, 1.583725, -0.198488], [4.175275, 1.295775, 0.198488], [1.583725, 4.463225, -0.198488], [4.463225, 4.175275, 0.198488], [0.287959, 0.0, 1.98494], [2.591541, 2.8795, 1.98494], [1.295775, 1.583725, 4.168368], [4.175275, 1.295775, 3.771392], [1.583725, 4.463225, 4.168368], [4.463225, 4.175275, 3.771392], [-0.287959, 0.0, 5.95482], [3.167459, 2.8795, 5.95482], [0.0, 0.0, 0.0], [2.8795, 2.8795, 0.0], [0.0, 0.0, 3.96988], [2.8795, 2.8795, 3.96988], [2.8795, 0.0, 1.98494], [0.0, 2.8795, 1.98494], [2.8795, 0.0, 5.95482], [0.0, 2.8795, 5.95482]]}, "structure_after_relaxing_A": {"symbols": ["O", "O", "O", "O", "O", "O", "O", "O", "O", "O", "O", "O", "Zr", "Ti", "Ti", "Zr", "Sr", "Sr", "Sr", "Sr"], "cell": [[5.759, 0.0, 0.0], [0.0, 5.759, 0.0], [-0.006447, 0.0, 7.93222]], "positions": [[1.422335, 1.532766, 7.691702], [4.222424, 1.423222, 0.241993], [1.530129, 4.335778, 7.690227], [4.330219, 4.226234, 0.240518], [0.337614, 0.024079, 2.048018], [2.538663, 2.903579, 1.918092], [1.339701, 1.456278, 4.208103], [4.305058, 1.346734, 3.725592], [1.447495, 4.412266, 4.206628], [4.412852, 4.302722, 3.724117], [5.41494, -0.024079, 5.884202], [3.21389, 2.855421, 6.014128], [-0.0, -0.0, 0.0], [2.8795, 2.8795, -0.0], [-0.003223, -0.0, 3.96611], [2.876277, 2.8795, 3.96611], [2.898706, -0.048389, 1.980621], [-0.02243, 2.831111, 1.985489], [2.853847, 0.048389, 5.951599], [0.015983, 2.927889, 5.946731]]}}, {"material": "PbSnO₃", "is_an_ordered_model_of_an_alloy": false, "strains_along_the_cell_vectors_in_the_plane_percent": [0.0, 0.0], "principal_strains_in_the_plane_percent": [0.0, 0.0], "strain_along_the_growth_percent": -0.24, "mean_bonds_A": {"Sn–O": 2.066}, "mean_B_O_B_angles_degrees": {"in the plane": 160.4, "across the plane": 159.3}, "electronic_permittivity_r2scan": 5.58, "share_of_exact_exchange": 0.179, "orbitals_of_the_edges_r2scan": {"valence": {"O 2p": 0.794, "Pb 6s": 0.194, "Pb 6p": 0.005}, "conduction": {"O 2s": 0.125, "O 2p": 0.263, "Sn 5s": 0.56, "Pb 6s": 0.045, "Pb 6p": 0.006}}, "gap_eV": {"r²SCAN": 2.191, "HSE06": 2.878, "dielectric-dependent hybrid": 3.022, "that hybrid with spin–orbit coupling": 3.003}, "structure_before_relaxing_A": {"symbols": ["O", "O", "O", "O", "O", "O", "O", "O", "O", "O", "O", "O", "Sn", "Sn", "Sn", "Sn", "Pb", "Pb", "Pb", "Pb"], "cell": [[5.759, 0.0, 0.0], [0.0, 5.759, 0.0], [0.0, 0.0, 8.144]], "positions": [[1.295775, 1.583725, -0.203611], [4.175275, 1.295775, 0.203611], [1.583725, 4.463225, -0.203611], [4.463225, 4.175275, 0.203611], [0.287934, 0.0, 2.036], [2.591566, 2.8795, 2.036], [1.295775, 1.583725, 4.275611], [4.175275, 1.295775, 3.868389], [1.583725, 4.463225, 4.275611], [4.463225, 4.175275, 3.868389], [-0.287934, 0.0, 6.108], [3.167434, 2.8795, 6.108], [0.0, 0.0, 0.0], [2.8795, 2.8795, 0.0], [0.0, 0.0, 4.072], [2.8795, 2.8795, 4.072], [2.8795, 0.0, 2.036], [0.0, 2.8795, 2.036], [2.8795, 0.0, 6.108], [0.0, 2.8795, 6.108]]}, "structure_after_relaxing_A": {"symbols": ["O", "O", "O", "O", "O", "O", "O", "O", "O", "O", "O", "O", "Sn", "Sn", "Sn", "Sn", "Pb", "Pb", "Pb", "Pb"], "cell": [[5.759, 0.0, 0.0], [0.0, 5.759, 0.0], [0.0, 0.0, 8.124748]], "positions": [[1.300225, 1.57681, 7.831419], [4.179725, 1.30269, 0.293329], [1.579275, 4.45631, 7.831419], [4.458775, 4.18219, 0.293329], [0.369822, 0.029134, 2.031187], [2.509678, 2.908634, 2.031187], [1.300225, 1.57681, 4.355703], [4.179725, 1.30269, 3.769045], [1.579275, 4.45631, 4.355703], [4.458775, 4.18219, 3.769045], [5.389178, -0.029134, 6.093561], [3.249322, 2.850366, 6.093561], [0.0, -0.0, 0.0], [2.8795, 2.8795, 0.0], [0.0, -0.0, 4.062374], [2.8795, 2.8795, 4.062374], [2.92934, -0.06949, 2.031187], [-0.04984, 2.81001, 2.031187], [2.82966, 0.06949, 6.093561], [0.04984, 2.94899, 6.093561]]}}], "superlattice": {"thicknesses_A": {"PbSnO₃": 22.3, "SrZr₀.₅Ti₀.₅O₃": 25.8}, "atoms_held": [1, 3, 6, 8, 11, 14, 17, 20, 23, 26, 29, 31, 34, 36, 39, 42, 45, 48, 51, 53, 56, 59, 63, 66, 70, 73, 76, 79, 82, 85, 89, 92, 95, 98, 102, 105, 108, 111, 115, 118], "structure_before_relaxing_A": {"symbols": ["O", "O", "O", "O", "O", "O", "O", "O", "O", "O", "O", "O", "O", "O", "O", "O", "O", "O", "O", "O", "O", "O", "O", "O", "O", "O", "O", "O", "O", "O", "O", "O", "O", "Sn", "Sn", "Sn", "Sn", "Sn", "Sn", "Sn", "Sn", "Sn", "Sn", "Sn", "Pb", "Pb", "Pb", "Pb", "Pb", "Pb", "Pb", "Pb", "Pb", "Pb", "Pb", "O", "O", "O", "O", "O", "O", "O", "O", "O", "O", "O", "O", "O", "O", "O", "O", "O", "O", "O", "O", "O", "O", "O", "O", "O", "O", "O", "O", "O", "O", "O", "O", "O", "O", "O", "O", "O", "O", "O", "Zr", "Zr", "Zr", "Ti", "Ti", "Ti", "Ti", "Ti", "Ti", "Ti", "Zr", "Zr", "Zr", "Sr", "Sr", "Sr", "Sr", "Sr", "Sr", "Sr", "Sr", "Sr", "Sr", "Sr", "Sr", "Sr"], "cell": [[5.759, 0.0, 0.0], [0.0, 5.759, 0.0], [-0.020953, 0.0, 48.122772]], "positions": [[1.279272, 1.57681, 47.829443], [1.300225, 1.57681, 7.831419], [1.300225, 1.57681, 15.956167], [4.179725, 1.30269, 8.418077], [4.179725, 1.30269, 16.542825], [1.558322, 4.45631, 47.829443], [1.579275, 4.45631, 7.831419], [1.579275, 4.45631, 15.956167], [4.458775, 4.18219, 8.418077], [4.458775, 4.18219, 16.542825], [0.369822, 0.029134, 2.031187], [0.369822, 0.029134, 10.155935], [0.369822, 0.029134, 18.280683], [2.509678, 2.908634, 2.031187], [2.509678, 2.908634, 10.155935], [2.509678, 2.908634, 18.280683], [1.300225, 1.57681, 4.355703], [1.300225, 1.57681, 12.480451], [1.300225, 1.57681, 20.605199], [4.179725, 1.30269, 3.769045], [4.179725, 1.30269, 11.893793], [4.179725, 1.30269, 20.018541], [1.579275, 4.45631, 4.355703], [1.579275, 4.45631, 12.480451], [1.579275, 4.45631, 20.605199], [4.458775, 4.18219, 3.769045], [4.458775, 4.18219, 11.893793], [4.458775, 4.18219, 20.018541], [5.389178, 5.729866, 6.093561], [5.389178, 5.729866, 14.218309], [3.249322, 2.850366, 6.093561], [3.249322, 2.850366, 14.218309], [3.249322, 2.850366, 22.343057], [0.0, 0.0, 0.0], [0.0, 0.0, 8.124748], [0.0, 0.0, 16.249496], [2.8795, 2.8795, 8.124748], [2.8795, 2.8795, 16.249496], [0.0, 0.0, 4.062374], [0.0, 0.0, 12.187122], [0.0, 0.0, 20.31187], [2.8795, 2.8795, 4.062374], [2.8795, 2.8795, 12.187122], [2.8795, 2.8795, 20.31187], [2.92934, 5.68951, 2.031187], [2.92934, 5.68951, 10.155935], [2.92934, 5.68951, 18.280683], [5.70916, 2.81001, 2.031187], [5.70916, 2.81001, 10.155935], [5.70916, 2.81001, 18.280683], [2.82966, 0.06949, 6.093561], [2.82966, 0.06949, 14.218309], [0.04984, 2.94899, 6.093561], [0.04984, 2.94899, 14.218309], [0.04984, 2.94899, 22.343057], [1.42717, 1.532766, 24.085594], [1.420723, 1.532766, 32.017814], [1.414276, 1.532766, 39.950034], [4.220812, 1.423222, 24.568105], [4.214365, 1.423222, 32.500325], [4.207918, 1.423222, 40.432545], [4.222424, 1.423222, 0.241993], [1.534964, 4.335778, 24.084119], [1.528517, 4.335778, 32.016339], [1.52207, 4.335778, 39.948559], [4.328607, 4.226234, 24.56663], [4.32216, 4.226234, 32.49885], [4.315713, 4.226234, 40.43107], [4.330219, 4.226234, 0.240518], [0.336002, 0.024079, 26.37413], [0.329555, 0.024079, 34.30635], [0.323108, 0.024079, 42.23857], [2.537051, 2.903579, 26.244204], [2.530604, 2.903579, 34.176424], [2.524157, 2.903579, 42.108644], [1.338089, 1.456278, 28.534215], [1.331642, 1.456278, 36.466435], [1.325195, 1.456278, 44.398655], [4.303446, 1.346734, 28.051704], [4.296999, 1.346734, 35.983924], [4.290552, 1.346734, 43.916144], [1.445883, 4.412266, 28.53274], [1.439436, 4.412266, 36.46496], [1.432989, 4.412266, 44.39718], [4.41124, 4.302722, 28.050229], [4.404793, 4.302722, 35.982449], [4.398346, 4.302722, 43.914669], [5.419775, 5.734921, 22.278094], [5.413328, 5.734921, 30.210314], [5.406881, 5.734921, 38.142534], [5.400434, 5.734921, 46.074754], [3.212278, 2.855421, 30.34024], [3.205831, 2.855421, 38.27246], [3.199384, 2.855421, 46.20468], [-0.001612, 0.0, 24.326112], [-0.008059, 0.0, 32.258332], [-0.014506, 0.0, 40.190552], [2.877888, 2.8795, 24.326112], [2.871441, 2.8795, 32.258332], [2.864994, 2.8795, 40.190552], [2.8795, 2.8795, 0.0], [-0.004835, 0.0, 28.292222], [-0.011282, 0.0, 36.224442], [-0.017729, 0.0, 44.156662], [2.874665, 2.8795, 28.292222], [2.868218, 2.8795, 36.224442], [2.861771, 2.8795, 44.156662], [2.897094, 5.710611, 26.306733], [2.890647, 5.710611, 34.238953], [2.8842, 5.710611, 42.171173], [5.734958, 2.831111, 26.311601], [5.728511, 2.831111, 34.243821], [5.722064, 2.831111, 42.176041], [2.858682, 0.048389, 22.345491], [2.852235, 0.048389, 30.277711], [2.845788, 0.048389, 38.209931], [2.839341, 0.048389, 46.142151], [0.014371, 2.927889, 30.272843], [0.007924, 2.927889, 38.205063], [0.001477, 2.927889, 46.137283]]}, "structure_after_relaxing_A": {"symbols": ["O", "O", "O", "O", "O", "O", "O", "O", "O", "O", "O", "O", "O", "O", "O", "O", "O", "O", "O", "O", "O", "O", "O", "O", "O", "O", "O", "O", "O", "O", "O", "O", "O", "Sn", "Sn", "Sn", "Sn", "Sn", "Sn", "Sn", "Sn", "Sn", "Sn", "Sn", "Pb", "Pb", "Pb", "Pb", "Pb", "Pb", "Pb", "Pb", "Pb", "Pb", "Pb", "O", "O", "O", "O", "O", "O", "O", "O", "O", "O", "O", "O", "O", "O", "O", "O", "O", "O", "O", "O", "O", "O", "O", "O", "O", "O", "O", "O", "O", "O", "O", "O", "O", "O", "O", "O", "O", "O", "O", "Zr", "Zr", "Zr", "Ti", "Ti", "Ti", "Ti", "Ti", "Ti", "Ti", "Zr", "Zr", "Zr", "Sr", "Sr", "Sr", "Sr", "Sr", "Sr", "Sr", "Sr", "Sr", "Sr", "Sr", "Sr", "Sr"], "cell": [[5.759, 0.0, 0.0], [0.0, 5.759, 0.0], [-0.020953, 0.0, 48.122772]], "positions": [[1.433089, 1.484865, 47.874513], [1.300225, 1.57681, 7.831419], [1.332113, 1.545022, 15.950511], [4.179725, 1.30269, 8.418077], [4.188425, 1.300902, 16.536082], [1.513312, 4.30564, 47.871513], [1.579275, 4.45631, 7.831419], [1.549062, 4.422302, 15.95128], [4.458775, 4.18219, 8.418077], [4.461407, 4.176102, 16.532793], [0.310307, -0.140948, 2.019819], [0.369822, 0.029134, 10.155935], [0.346142, -0.110491, 18.28227], [2.645037, 2.783125, 1.969542], [2.509678, 2.908634, 10.155935], [2.535719, 2.766509, 18.288751], [1.333061, 1.544443, 4.313494], [1.300225, 1.57681, 12.480451], [1.354739, 1.523607, 20.650351], [4.179829, 1.299027, 3.76448], [4.179725, 1.30269, 11.893793], [4.158094, 1.272676, 20.069654], [1.545302, 4.427116, 4.353527], [1.579275, 4.45631, 12.480451], [1.547924, 4.413312, 20.658401], [4.476663, 4.15666, 3.78828], [4.458775, 4.18219, 11.893793], [4.447559, 4.180164, 20.02567], [5.391549, 5.70094, 6.087859], [5.389178, 5.729866, 14.218309], [3.240861, 2.806335, 6.08278], [3.249322, 2.850366, 14.218309], [3.166086, 2.849689, 22.381167], [0.018347, 0.010965, 0.004941], [-0.0, 0.0, 8.124748], [0.004584, 0.010387, 16.244043], [2.8795, 2.8795, 8.124748], [2.878971, 2.889096, 16.25037], [-0.003127, 0.013283, 4.055627], [0.0, 0.0, 12.187122], [0.010047, 0.004143, 20.307605], [2.869158, 2.906096, 4.040086], [2.8795, 2.8795, 12.187122], [2.889766, 2.890019, 20.331158], [2.93111, 5.973042, 1.948146], [2.92934, 5.68951, 10.155935], [2.944382, 5.862323, 18.292], [5.628103, 3.011243, 1.976999], [5.70916, 2.81001, 10.155935], [5.704639, 2.982733, 18.279905], [2.823328, 0.124552, 6.080688], [2.82966, 0.06949, 14.218309], [0.044515, 2.99497, 6.070527], [0.04984, 2.94899, 14.218309], [0.172035, 2.934116, 22.365768], [1.422804, 1.524581, 24.117111], [1.420723, 1.532766, 32.017814], [1.402729, 1.545213, 39.9616], [4.20133, 1.430896, 24.589045], [4.214365, 1.423222, 32.500325], [4.193573, 1.407041, 40.436273], [4.233899, 1.359889, 0.188977], [1.523801, 4.346763, 24.117937], [1.528517, 4.335778, 32.016339], [1.536165, 4.349416, 39.960537], [4.287771, 4.252024, 24.604522], [4.32216, 4.226234, 32.49885], [4.333761, 4.209353, 40.436112], [4.383447, 4.180901, 0.181985], [0.321225, 0.026791, 26.377554], [0.329555, 0.024079, 34.30635], [0.308821, 0.035589, 42.256861], [2.537587, 2.897387, 26.243393], [2.530604, 2.903579, 34.176424], [2.536876, 2.911278, 42.119807], [1.343603, 1.453933, 28.531954], [1.331642, 1.456278, 36.466435], [1.299477, 1.484677, 44.398434], [4.309527, 1.356369, 28.060958], [4.296999, 1.346734, 35.983924], [4.264029, 1.320692, 43.961645], [1.441725, 4.411618, 28.528611], [1.439436, 4.412266, 36.46496], [1.463248, 4.441764, 44.391628], [4.406627, 4.310927, 28.056011], [4.404793, 4.302722, 35.982449], [4.42517, 4.277453, 43.949165], [5.390304, 5.733855, 22.301929], [5.413894, 5.737333, 30.2127], [5.406881, 5.734921, 38.142534], [5.437264, 5.713492, 46.11307], [3.209473, 2.858243, 30.341272], [3.205831, 2.855421, 38.27246], [3.165724, 2.847348, 46.229036], [0.000712, 0.010437, 24.331521], [-0.008059, 0.0, 32.258332], [-0.012931, -0.012288, 40.196426], [2.931651, 2.897161, 24.327034], [2.871441, 2.8795, 32.258332], [2.869018, 2.866071, 40.195163], [2.833856, 2.926904, 0.001784], [-0.010559, 0.00517, 28.294611], [-0.011282, 0.0, 36.224442], [0.001484, -0.016223, 44.180257], [2.875442, 2.885132, 28.289659], [2.868218, 2.8795, 36.224442], [2.862091, 2.869614, 44.169451], [2.882321, 5.72802, 26.323495], [2.890647, 5.710611, 34.238953], [2.888477, 5.683365, 42.188421], [5.752292, 2.843894, 26.310768], [5.728511, 2.831111, 34.243821], [5.725893, 2.801111, 42.194062], [2.866881, 0.090809, 22.373929], [2.851228, 0.049644, 30.277288], [2.845788, 0.048389, 38.209931], [2.866112, 0.072435, 46.164867], [0.013371, 2.927193, 30.270787], [0.007924, 2.927889, 38.205063], [-0.024951, 2.922298, 46.172295]]}}, "run_times": ["r²SCAN relaxation of a strained layer in the DFT code, 4 runs (20 atoms): 55 to 94 s each on 16 vCPUs (AMD EPYC, Intel Xeon).", "r²SCAN bands and permittivity of a strained layer in the DFT code, 2 runs (20 atoms): 135 to 148 s each on 16 vCPUs (AMD EPYC, Intel Xeon).", "r²SCAN, HSE06, dielectric-dependent hybrid and spin–orbit levels of a strained layer in the DFT code, 2 runs (20 atoms): 162 to 182 s each on 16 vCPUs (AMD EPYC, Intel Xeon).", "r²SCAN relaxation of the superlattice (120 atoms): 514 s on 16 vCPUs (Intel Xeon)."]}